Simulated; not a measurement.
{"formula": "AuI", "space_group": "P4_2/ncm", "property": "relaxed structure and ground state", "method": {"name": "LAK", "program": "VASP 6.6.1", "in_general": "The crystal is relaxed with density functional theory in VASP, a plane-wave PAW code, using LAK, a meta-GGA functional, with spin. DFT starts from a learned potential's guess (PET-MAD or PET-OMat) where that lies near the starting structure, and from the starting structure too where the guess goes far. A few collinear magnetic orders are tried wherever a moment survives, and the relaxation keeps the starting symmetry unless such an order lowers it. All this is at 0 K, for perfectly ordered crystals, without zero-point energy, spin–orbit coupling, a Hubbard U or long-range dispersion forces. VASP gives the energies, forces and stresses, and our own optimiser moves the atoms and the cell, with the stress corrected for the finite cutoff.", "caveats": ["Spin–orbit coupling, which is left out, may narrow this gap. In our tests on 207 iodides, pooled over methods from PBE and r²SCAN to hybrids and G₀W₀, it took 0.2 eV off the gap in the median, and up to 0.5."]}, "values": {"volume_Å3_per_atom": 38.54, "density_g_per_cm3": 6.98, "formation_energy_eV_per_atom": -0.232, "band_gap_eV": 2.82, "least_direct_gap_eV": 2.85, "magnetic_order": "none"}, "structure": {"origin_choice": 2, "cell": {"a": 5.103, "c": 11.842}, "sites": [["Au", "4c", 0, 0, 0.5], ["I", "4e", 0.25, 0.25, 0.1589]], "relaxed_in": "LAK", "starting_structure": "a measured one from the Crystallography Open Database", "before_relaxation": {"space_group": "P4_2/ncm", "origin_choice": 2, "cell": {"a": 4.35, "c": 13.73}, "sites": [["Au", "4c", 0, 0, 0.5], ["I", "4e", 0.25, 0.25, 0.153]]}}, "measured": ["The calculation began from the structure of COD 9008986 (Wyckoff, Crystal Structures, volume 1, 1963)."], "notes_on_the_results": {"notes": ["Relaxed AuI: space group P4_2/ncm, 8 atoms in the primitive cell, 38.54 Å³ per atom, 6.98 g/cm³", "Neighbours: Au has 2 I at 2.61 Å (180° apart). I has 2 Au at 2.61 Å (88° apart). The shortest Au–Au distance is 3.61 Å.", "The strongest bonds, judged by their lengths, form chains, and the shortest contact between those is Au–Au at 3.61 Å.", "DFT ends in this structure from a learned potential's guess, which lay near the starting structure.", "Formation energy: −0.232 eV per atom, from fcc Au (space group Fm-3m) and solid I₂ (space group Cmce).", "Magnetism: no moments survive from a start with parallel spins.", "Band gap (LAK): 2.82 eV, indirect, from Γ to a point near k = (0, 0, 0.22). At their nearest, the two edges' k-points lie 0.12 Å⁻¹ apart. The least direct gap is 2.85 eV, at a point near k = (0, 0, 0.17). Spin–orbit coupling, which is left out, may narrow this gap. In our tests on 207 iodides, pooled over methods from PBE and r²SCAN to hybrids and G₀W₀, it took 0.2 eV off the gap in the median, and up to 0.5. Here k is in the reciprocal axes of the conventional cell."]}, "run_times": {"this_calculation": ["VASP, LAK single point (8 atoms, 18 k-points, spin-polarised, light settings): 2.1 min on 4 vCPUs (AMD EPYC).", "The learned potential PET-OMat, finite-difference Hessian to precondition DFT's relaxation, 3 runs (8 atoms): 8 to 11 s each on 4 vCPUs, summing to 28 s.", "VASP, LAK relaxation, 2 runs (8 atoms): 5.9 min (16 k-points, 5 steps) and 17 min (18 k-points, 10 steps) on 4 vCPUs.", "VASP, LAK relaxation (8 atoms, 64 k-points, 4 steps): 9.1 min on 16 vCPUs (AMD EPYC).", "VASP, LAK single point with band energies (8 atoms, 32 k-points, bands at 57 k-points): 9.0 min on 4 vCPUs (AMD EPYC).", "Together these used 4.7 vCPU-hours."]}}